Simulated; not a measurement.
{"formula": "BaPtAuBiSb", "space_group": "P2_1/m", "property": "Bader charges", "method": {"name": "r²SCAN+rVV10, with Bader's analysis of the density", "program": "our DFT code", "known_error": "In our tests on over 100 crystals, our DFT code's and VASP's mean charges of an element differed by 0.01 e in the median, and by about 0.3 e at most, in perchlorates, where our DFT code's match a calculation with all the electrons."}, "notes": ["A Bader charge is not an oxidation state: in a salt it's usually smaller, and in an alloy it also counts how the atoms share the space.", "Our own script averages the atoms' charges, and gives any maximum of the density on a bond between two like atoms of a non-metal or metalloid to those atoms.", "Electrons between the atoms, as in an electride, count as an atom's unless the density has a maximum there.", "The values leave out spin–orbit coupling."], "structure": {"cell": {"a": 4.904, "b": 4.895, "c": 10.82, "beta": 90.17}, "sites": [["Ba", "2e", 0.2486, 0.25, 0.2392], ["Pt", "2e", 0.2503, 0.25, 0.6263], ["Au", "2e", 0.7579, 0.25, -0.0002], ["Bi", "2e", 0.7498, 0.25, 0.5003], ["Sb", "2e", 0.2567, 0.25, 0.8673]], "relaxed_in": "r²SCAN+rVV10", "starting_structure": "a calculated one from the Open Quantum Materials Database"}, "values": {"mean_charges_e": {"Ba": 1.33, "Pt": -1.08, "Au": -0.66, "Bi": 0.3, "Sb": 0.11}, "mean_basin_volumes_Å3": {"Ba": 26.4, "Pt": 26.9, "Au": 25.5, "Bi": 25.7, "Sb": 25.4}}, "ground_state": {"method": "r²SCAN+rVV10", "program": "our DFT code", "energy_above_hull_meV_per_atom": 8, "magnetic_order": "none"}, "notes_on_the_results": {"notes": ["The remaining notes are on the crystal's structure and ground state.", "The crystal's structure is within 0.1 Å of space group P4/nmm."]}, "run_times": {"this_property": ["Our DFT code, r²SCAN+rVV10 single point with Bader charges (10 atoms, 360 k-points): 22 s on 16 vCPUs (AMD EPYC)."]}}